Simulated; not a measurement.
{"formula": "Ge(SO4)2·2H2O", "space_group": "P2_1/c", "property": "relaxed structure and formation energy", "method": {"name": "r²SCAN+rVV10", "program": "dft", "known_error": "On layered crystals in our tests, it missed measured formation enthalpies by 0.08 eV per atom and volumes by 1.9% on average. Its competing phases and elements may have used any of our builds. Put on one zero, their energies agreed within 0.13 meV per atom in nine of ten, but about one magnetic run in fifty ended in another state."}, "notes": ["A learned potential took the relaxation's first steps, and DFT finished it. No distortion of lower symmetry was looked for, except any that an order of spins or orbitals brings, so the crystal may be unstable against one.", "The hull is built from a list of measured and predicted phases of these elements, in the same method. Most of those were relaxed by a learned potential and then loosely by DFT, which in a few left the potential's cell as it was.", "The formation energy leaves out zero-point energy, which matters with so much hydrogen.", "A label such as H1 counts that element's sites, in the structure's order.", "Our list of phases has no other structure of this formula, so none was compared.", "The gap in r²SCAN+rVV10 is typically 20 to 30% too narrow, by our tests."], "structure": {"cell": {"a": 6.815, "b": 5.389, "c": 9.255, "beta": 107.67}, "sites": [["Ge", "2a", 0, 0, 0], ["H", "4e", 0.2433, 0.162, 0.4644], ["H", "4e", 0.3673, 0.1426, 0.0943], ["S", "4e", 0.2466, 0.7323, 0.2951], ["O", "4e", 0.0553, 0.646, 0.3317], ["O", "4e", 0.1668, 0.7424, 0.6221], ["O", "4e", 0.2279, 0.214, 0.0412], ["O", "4e", 0.3169, 0.5309, 0.8639], ["O", "4e", 0.4023, 0.5409, 0.3289]], "relaxed_in": "r²SCAN+rVV10", "before_relaxation": {"source": "a guess, made by putting other elements into another crystal's structure, and relaxing or resizing it with learned potentials", "space_group": "P2_1/c", "cell": {"a": 6.835, "b": 5.557, "c": 9.335, "beta": 107.41}, "sites": [["Ge", "2a", 0, 0, 0], ["H", "4e", 0.2433, 0.1723, 0.4654], ["H", "4e", 0.3717, 0.1382, 0.093], ["S", "4e", 0.242, 0.7383, 0.2957], ["O", "4e", 0.053, 0.6478, 0.3323], ["O", "4e", 0.1621, 0.7355, 0.6239], ["O", "4e", 0.2314, 0.2026, 0.0388], ["O", "4e", 0.3102, 0.5336, 0.8655], ["O", "4e", 0.3989, 0.5545, 0.3266]]}}, "values": {"formation_energy_eV_per_atom": -1.367, "energy_above_hull_meV_per_atom": 0, "cohesive_energy_eV_per_atom": 4.19, "band_gap_eV": 5.15, "gap_is_direct": false, "least_direct_gap_eV": 5.2, "density_g_per_cm3": 3.08, "volume_Å3_per_atom": 9.53, "magnetic_order": "none", "dimensions_of_bonding": 2, "is_polar": false, "nearest_neighbours_Å": {"H–O": 1.0, "S–O": 1.44, "Ge–O": 1.87}, "neighbours": {"Ge": "6 O (2 at 1.87 and 4 at 1.88 Å) [GeO₆ octahedron, angles 86 to 94°]", "H1 and H2": "1 O at 1.00 Å, facing 1 O at 1.58 to 1.61 Å (O–H···O 168 to 176°)", "S": "4 O (2 at 1.44, 1 at 1.52 and 1 at 1.53 Å)", "O1 and O2": "1 S at 1.52 to 1.53 Å and 1 Ge at 1.87 to 1.88 Å (S–O–Ge 131 to 136°)", "O3": "2 H at 1.00 Å (108° apart) and 1 Ge at 1.88 Å", "O4 and O5": "1 S at 1.44 Å"}, "lowest_mixture_of_other_formulas": [{"formula": "H2SO4", "space_group": "P2_1/c", "share_of_atoms": 0.824, "formation_energy_eV_per_atom": -1.233, "structure_is_from": "the Materials Project"}, {"formula": "GeO2", "space_group": "P4_2/mnm", "share_of_atoms": 0.176, "formation_energy_eV_per_atom": -1.903, "structure_is_from": "the Materials Project"}], "energy_above_that_mixture_meV_per_atom": -15}, "notes_on_the_results": {"notes": ["Through its 6 O, Ge shares corners with 4 S. Through its 4 O, S shares corners with 2 Ge.", "The strongest bonds, judged by their lengths, form layers, and the shortest contact between those is H–O at 1.61 Å. Between atoms other than H it is O–O at 2.61 Å.", "The formation energy is relative to diamond Ge, H₂ molecules, orthorhombic S₈ and O₂ molecules.", "The relaxed crystal is itself among the listed phases, one built by analogy with a form of SnH₄S₂O₁₀.", "No moments survive from a start with parallel spins.", "The band gap is indirect, from the zone-boundary point k = (0.5, 0, 0) to Γ. The least direct gap lies at Γ. Here k is in the reciprocal axes of the conventional cell."]}, "run_times": {"relaxation_and_ground_state": ["The learned potential PET-MAD, first guess at the structure, which DFT may not use (34 atoms): 17 s on 4 vCPUs (Intel Xeon).", "r²SCAN+rVV10 single point (34 atoms, 36 k-points, spin-polarised): 11 s on 16 vCPUs (Intel Xeon).", "r²SCAN+rVV10 relaxation, 2 runs (34 atoms): 15 s (36 k-points, 11 steps) and 23 s (120 k-points, 2 steps) on 16 vCPUs.", "r²SCAN+rVV10 single point with band energies, 2 runs (34 atoms, 36 k-points): 7 s (bands at 21 k-points) and 10 s (bands at 75 k-points) on 16 vCPUs (AMD EPYC).", "Together these used 19 vCPU-minutes."]}}